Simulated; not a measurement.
{"fragment": "CHOH", "formula": "CH2O", "face": "CoSi(100)", "about": "Part of a network of reactions for the thermal atomic layer deposition of CoSi on itself. The slab was cut from the crystal at rev-vdW-DF2's lattice (a = 4.419 Å), and is 7.5 Å thick, with its lowest 50% of atoms held and Co and Si outermost. In rev-vdW-DF2 it had the lowest surface energy, by only 1 to 3%, of 29 endings of 6 low-index faces that aren't polar, each in its smallest cell, at chemical potentials midway between those of the film's equilibria with its two neighbouring solids. In rev-vdW-DF2's tests of this slab with Cl, CO and an adatom, a finer k-mesh than the energies' moved an energy of adsorption by up to 0.008 eV (0.5%), a wider cell (where the site was the same) by 0.005 eV (0.3%), and more held layers by 0.01 eV (0.7%), where the percentages are of those energies' mean size. The clean slab has no moment in rev-vdW-DF2, but r²SCAN+rVV10 has a magnetic state that is 20 meV an atom lower, which isn't used.", "method": "Plane-wave PAW DFT. rev-vdW-DF2 made the structures and vibrations, from starts that learned potentials proposed, and r²SCAN+rVV10, optB88-vdW and RPBE are single points on those structures. optB88-vdW is close kin to rev-vdW-DF2, so their agreement shows little, and RPBE has no dispersion, so it binds large fragments too weakly. A star marks what is adsorbed. Each fragment is alone in its cell on a clean face, where a film that grows is crowded and rough. Energies are electronic, with no zero-point energy unless they say so. The slab is Co48Si48, with its lowest 48 atoms held, in a cell of 1.17 nm² by 22.5 Å, with a dipole correction. Its k-mesh is 2×2 shifted for structures and 3×3 for energies, which are extrapolated from a Gaussian smearing of 0.2 eV. Each energy had a search for lower electronic states. rev-vdW-DF2's also tested for a magnet, and the other methods have spin only where it found one. Free molecules and solids were relaxed in rev-vdW-DF2 too, in cells and meshes of their own, and each method has one cutoff for them and the slab. Atoms count as bonded within 1.22 times the sum of their covalent radii plus 0.1 Å, and hollows of different stacking aren't told apart. Wavenumbers are with the slab held still, so by the reduced mass the stretch of a bond to one of its atoms is too low, by up to about half where that atom is much the lighter.", "search": "The learned potential PET-MAD relaxed 40 starts, which were made by docking it at random sites. It then tried 16 changes to the lowest. Another learned potential relaxed 96 more starts. DFT relaxed 5 of the proposed structures.", "known_errors": ["Against 9 binding energies of H, O and small molecules on Ru, Rh and Ir, derived from measurements, the mean absolute error was 0.33 eV (29% of the mean size) in rev-vdW-DF2, 0.49 (43%) in r²SCAN+rVV10, 0.33 (29%) in optB88-vdW and 0.29 (25%) in RPBE. In rev-vdW-DF2, all of them were too strong. RPBE's error is mostly that of NH₃ and two alkanes, which it binds too weakly or not at all. In rev-vdW-DF2, 7 differences between them of over 0.2 eV (0.61 on average) were 25% off, and 100% had the right sign. So rev-vdW-DF2 missed our pass mark (0.2 eV and 25%, with differences under 50% off and 85% right in sign). Trends between faces are barely tested. No measured case had a halogen, a precursor or a large ligand, or was on Mo or a compound.", "A random 75 early fragments were searched again, about three times as hard and from another seed. In rev-vdW-DF2 that found a state over 0.1 eV lower (3% of a mean formation energy) in 6 of them, by at most 0.8 eV. The larger ones among them had had about 50 to 65 starts on PET-MAD, where later ones have 112."], "formation_energy_eV": {"reaction": "CH4(g) + H2O(g) → CHOH* + 2 H2(g)", "rev-vdW-DF2": 1.41, "r²SCAN+rVV10": 1.45, "optB88-vdW": 1.42, "RPBE": 2.08, "range": "0.67 eV, 42% of their mean size (0.04 eV without RPBE)", "signs": "agree"}, "in_rev-vdW-DF2": {"bonded": "C to 1 Co and 1 Si", "bonds_to_the_slab_Å": {"C1–Si(s)": [1.87], "C1–Co(s)": [1.99]}, "own_bonds_Å": {"C1–H2": 1.1, "C1–O3": 1.39, "O3–H4": 0.99}, "bader_charge_e": -0.73, "bader_charges_e": {"C1": -0.31, "H2": 0.07, "O3": -1.03, "H4": 0.55}, "work_function_eV": {"clean": 4.79, "with_it": 4.72}, "d_band_centre_of_the_bonded_atoms_when_clean_eV": -1.05, "largest_move_of_a_slab_atom_Å": 0.17, "wavenumbers_cm-1": "117 121 281 425 581 613 804 1041 1141 1322 3027 3300", "poses_and_their_eV_above_it_on_the_structures_mesh": [["C to 1 Co and 1 Si", 0.0], ["C to 1 Co", 0.01], ["C to 1 Co", 0.05], ["C to 1 Co and 1 Si", 0.18]], "structure_Å": "C1 0.00 0.00 1.46; H2 -0.86 -0.35 2.05; O3 0.64 1.05 2.11; H4 1.54 1.16 1.72; Si(s) 0.85 -0.92 0.07; Co(s) -0.26 1.39 0.05"}, "run_times": ["a search for a fragment's poses with the learned potential PET-MAD (100 atoms): 325 s on 16 vCPUs (AMD EPYC).", "relaxations with a learned potential, and not DFT (100 atoms): 10 s on one shared H100.", "rev-vdW-DF2 relaxation of a slab, 6 runs (96 to 100 atoms): 26 to 230 s each on 16 vCPUs (AMD EPYC).", "rev-vdW-DF2 single point on a slab, with a search for lower electronic states, 4 runs (96 to 100 atoms): 20 to 902 s each on 16 vCPUs (AMD EPYC).", "r²SCAN+rVV10 single point on a slab, with a search for lower electronic states, 2 runs (96 to 100 atoms): 140 to 224 s each on 16 vCPUs (AMD EPYC).", "optB88-vdW single point on a slab, with a search for lower electronic states, 2 runs (96 to 100 atoms): 38 to 85 s each on 16 vCPUs (AMD EPYC).", "RPBE single point on a slab, with a search for lower electronic states, 2 runs (96 to 100 atoms): 33 to 59 s each on 16 vCPUs (AMD EPYC).", "rev-vdW-DF2 force constants of an adsorbate by finite differences in the DFT code (100 atoms): 501 s on 16 vCPUs (AMD EPYC)."]}